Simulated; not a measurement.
{"formula": "Zr8Rh", "space_group": "I4/mmm", "property": "Bader charges", "method": {"name": "r²SCAN, with Bader's analysis of the density", "program": "our DFT code", "known_error": "In our tests on over 100 crystals, our DFT code's and VASP's mean charges of an element differed by 0.01 e in the median, and by about 0.3 e at most, in perchlorates, where our DFT code's match a calculation with all the electrons."}, "notes": ["Sites are numbered by element in the order of the structure's list, and are given only where an element's atoms differ by 0.05 e or more.", "A Bader charge is not an oxidation state: in a salt it's usually smaller, and in an alloy it also counts how the atoms share the space.", "Our own script averages the atoms' charges, and gives any maximum of the density on a bond between two like atoms of a non-metal or metalloid to those atoms.", "Electrons between the atoms, as in an electride, count as an atom's unless the density has a maximum there."], "values": {"mean_charges_e": {"Zr": 0.24, "Rh": -1.9}, "charges_of_unlike_sites_e": {"Zr1": 0.48, "Zr2": 0.0}, "mean_basin_volumes_Å3": {"Zr": 21.1, "Rh": 25.4}}, "structure": {"cell": {"a": 10.842, "c": 3.31}, "sites": [["Zr", "8h", 0.3444, 0.3444, 0], ["Zr", "8i", 0.333, 0, 0], ["Rh", "2a", 0, 0, 0]], "relaxed_in": "r²SCAN", "starting_structure": "a calculated one from the Alexandria database"}, "ground_state": {"method": "r²SCAN", "program": "our DFT code", "energy_above_hull_meV_per_atom": 101, "magnetic_order": "none"}, "run_times": {"this_property": ["Our DFT code, r²SCAN single point with Bader charges (9 atoms, 648 k-points): 33 s on 4 vCPUs (AMD EPYC)."]}}